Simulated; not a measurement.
{"formula": "Sr3Pd2P4", "space_group": "C2/m", "property": "electric field gradients and quadrupole couplings", "method": {"name": "r²SCAN", "program": "dft", "known_error": "In our tests on 74 crystals, 83 quadrupole couplings of various elements lay typically 10% from the measured ones, and within 25% four times in five, though small ones can be far off."}, "notes": ["The gradients are for atoms at rest. Vzz is the tensor's principal value of largest size. A coupling is the size of eQVzz/h, for the isotope's tabulated quadrupole moment Q (Stone, IAEA, INDC(NDS)-0833, 2021). A site's number counts its element's sites in the structure's order."], "caution": "Some of these results are doubtful; see the notes after them.", "structure": {"cell": {"a": 11.267, "b": 4.184, "c": 8.284, "beta": 96.72}, "sites": [["Sr", "2a", 0, 0, 0], ["Sr", "4i", 0.3349, 0, 0.3321], ["Pd", "4i", 0.388, 0, 0.7226], ["P", "4i", 0.0532, 0, 0.3922], ["P", "4i", 0.2777, 0, 0.9461]], "relaxed_in": "r²SCAN", "starting_structure": "a calculated one from the Alexandria database"}, "values": {"sites": {"Sr1": {"Vzz_1e21_V_per_m2": -2.49, "asymmetry": 0.44, "Vzz_axis": "at 61° to its shortest bond (to P)", "isotope": "87Sr", "quadrupole_coupling_size_MHz": 18.4, "highest_NQR_line_MHz": 3.01}, "Sr2": {"Vzz_1e21_V_per_m2": -2.55, "asymmetry": 0.73, "Vzz_axis": "at 60° to its shortest bond (to P)", "isotope": "87Sr", "quadrupole_coupling_size_MHz": 18.8, "highest_NQR_line_MHz": 3.0}, "Pd": {"Vzz_1e21_V_per_m2": null}, "P1": {"Vzz_1e21_V_per_m2": 7.35, "asymmetry": 0.6}, "P2": {"Vzz_1e21_V_per_m2": 11.1, "asymmetry": 0.32}}}, "ground_state": {"method": "r²SCAN", "program": "dft", "energy_above_hull_meV_per_atom": 0, "magnetic_order": "none"}, "notes_on_the_results": {"notes": ["In 10²¹ V/m², Vzz comes out as +13.1 (asymmetry 0.28) at Pd. That isn't given as a value, since it's what is left of large parts that cancel, on which our codes have disagreed.", "At P1 and P2, a coarser mesh of k-points may change the gradient by up to a quarter, or by 0.04 × 10²¹ V/m² where it is small."]}, "run_times": {"this_property": ["r²SCAN single point with electric field gradients, 2 runs (9 atoms): 17 s (1,024 k-points) and 29 s (2,160 k-points) on 16 vCPUs (AMD EPYC)."]}}